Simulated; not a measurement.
{"formula": "Sr6ScAl(BO3)6", "space_group": "R-3", "property": "Bader charges", "method": {"name": "r²SCAN, with Bader's analysis of the density", "program": "our DFT code", "known_error": "In our tests on over 100 crystals, our DFT code's and VASP's mean charges of an element differed by 0.01 e in the median, and by about 0.3 e at most, in perchlorates, where our DFT code's match a calculation with all the electrons."}, "notes": ["Sites are numbered by element in the order of the structure's list, and are given only where an element's atoms differ by 0.05 e or more.", "A Bader charge is not an oxidation state: in a salt it's usually smaller, and in an alloy it also counts how the atoms share the space.", "Our own script averages the atoms' charges, and gives any maximum of the density on a bond between two like atoms of a non-metal or metalloid to those atoms.", "The remaining notes are on the crystal's structure and ground state.", "The gap in r²SCAN is typically 20 to 30% too narrow, by our tests."], "structure": {"cell": {"a": 12.04, "c": 9.003}, "sites": [["Sr", "18f", 0.0402, 0.4727, 0.3049], ["Sc", "3a", 0, 0, 0], ["Al", "3b", 0, 0, 0.5], ["B", "18f", 0.0559, 0.1864, 0.2388], ["O", "18f", 0.0105, 0.2641, 0.1915], ["O", "18f", 0.028, 0.8755, 0.1428], ["O", "18f", 0.044, 0.1502, 0.3862]], "relaxed_in": "r²SCAN", "starting_structure": "a calculated one from the Materials Cloud three-dimensional crystals database, as copied in the data set Massive Atomic Diversity"}, "values": {"mean_charges_e": {"Sr": 1.65, "Sc": 2.16, "Al": 2.61, "B": 2.4, "O": -1.61}, "charges_of_unlike_sites_e": {"O1": -1.61, "O2": -1.57, "O3": -1.65}, "mean_basin_volumes_Å3": {"Sr": 16.1, "Sc": 8.4, "Al": 3.2, "B": 1.5, "O": 14.4}}, "ground_state": {"method": "r²SCAN", "program": "our DFT code", "energy_above_hull_meV_per_atom": 0, "magnetic_order": "none"}, "run_times": {"this_property": ["Our DFT code, r²SCAN single point with Bader charges (32 atoms, 100 k-points): 25 s on 16 vCPUs (Intel Xeon)."]}}